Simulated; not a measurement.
{"formula": "K2TeO3", "space_group": "P-3", "property": "point defect", "of": {"defect": "interstitial K"}, "method": {"name": "r²SCAN supercell at one k-point, searched from several starting structures in PBEsol, relaxed in VASP, given its energies by single points in our DFT code, corrected for its size, and set against HSE06's band edges", "program": "VASP 6.6.1 for the supercells' structures, with our DFT code for their energies, our DFT code for the band edges and the permittivity, and pydefect 0.10.1 for the correction", "known_error": "This sort of defect wasn't checked systematically, but donors' levels deeper than 0.1 eV were 0.4 eV from measured ones on average, and anion vacancies' 0.6 eV; formation energies were 0.5 eV off for Schottky and Frenkel pairs, nearly all in halides, and a like calculation of neutral oxygen vacancies was 0.8 eV off. All those tests but the oxygen vacancies' had VASP's energies for the supercells, and not our DFT code's. The cells weren't relaxed again in our DFT code, which would usually change the energies only slightly."}, "notes": ["Charges from +1 to −1 were calculated, in a supercell of 72 atoms whose images lie 10.9 Å apart. There, at one mean-value k-point, away from Γ, VASP relaxed seven defect structures with PBEsol, and then, with r²SCAN, the best at each charge that the defect held. A relaxation stops, often at its first step in the second functional, once it is predicted to gain under 4 meV more in the first or 8 meV in the second, and that gain is counted. One that runs out of steps may have up to 50 meV left. The size correction (after Kumagai and Oba) uses a static permittivity of 5.6 to 7.1 by axis.", "Only its likeliest places were calculated, so a lower one may have been missed. Only the nearest neighbours are listed, so longer bonds may be left out. HSE06 often makes so wide a gap too narrow, by a few tenths of an eV or, in the widest, by over 2 eV, so levels may lie further from one edge or both than is given, and one just inside the true gap may be missed. The edges' error also passes into the formation energies of charged states, and of those with a shallow or localised carrier.", "The remaining notes are on the crystal's structure and ground state.", "The gap in r²SCAN is typically 20 to 30% too narrow, by our tests."], "caution": "Some of these results are doubtful; see the notes after them.", "values": {"host_band_gap_eV": 4.76, "stable_charges": null, "transition_levels": [{"charges": "+1/0", "above_valence_band_eV": null, "below_conduction_band_eV": null}], "formation_energy_with_fermi_level_at_valence_band_top_eV": {"+1": -1.25, "0": null}, "formation_energy_with_fermi_level_in_mid_gap_eV": null, "growth_for_these_energies": {"favours_the_defect": "most", "chemical_potentials_from_elements_at_0_K_eV": {"K": -1.05}, "in_equilibrium_with": ["solid K₂Te from the Materials Project", "solid K₄TeO₅ from OQMD"]}, "opposite_growth": {"chemical_potentials_from_elements_at_0_K_eV": {"K": -2.57}, "in_equilibrium_with": ["O₂ gas at 1000 K and 1 bar", "solid K₂Te₂O₅ from the Materials Project"], "adds_to_formation_energy_eV": 1.51}, "unpaired_electrons": {"+1": 0, "0": 1}}, "structure": {"cell": {"a": 6.293, "c": 7.045}, "sites": [["K", "1a", 0, 0, 0], ["K", "1b", 0, 0, 0.5], ["K", "2d", "1/3", "2/3", 0.1211], ["Te", "2d", "1/3", "2/3", 0.6419], ["O", "6g", 0.1058, 0.3792, 0.7635]], "relaxed_in": "r²SCAN", "starting_structure": "a measured one from the Crystallography Open Database"}, "ground_state": {"method": "r²SCAN", "program": "our DFT code", "energy_above_hull_meV_per_atom": 0, "magnetic_order": "none"}, "notes_on_the_results": {"notes": ["Aligned by the mean electrostatic potential, HSE06's valence-band top lies 0.59 eV below r²SCAN's, and its conduction-band bottom 0.28 eV above r²SCAN's, whose gap is 3.89 eV with the supercell's settings. These values leave out spin–orbit coupling, which hardly changes the ground state's gap. Unless it is said below, a deep level stays put while those edges move, so its depth changes by that edge's shift.", "The formation energies and levels are from single points in our DFT code with r²SCAN, at the same k-point, on the structures that VASP relaxed: the perfect cell's and the defect's at charges of +1, 0 and −1, and also as the trapped electron distorts it. The elements' energies are our DFT code's too, as the chemical potentials are. The structures, the spins, the orbitals that decide which states count and the relaxation that follows a capture are VASP's. So are r²SCAN's own gap and band edges above.", "At a charge of +1, it has 4 O at 2.49 to 2.67 Å and 2 K at 2.79 to 2.91 Å, and one K atom has moved 1.0 Å away from it. At a charge of −1, it has 4 O at 2.65 to 2.77 Å and 3 K at 2.94 to 3.04 Å, and one O atom has moved 1.9 Å away from it. At a charge of 0 the defect has the localised electron. 32% of its orbital is on one Te, with 37% in all on three O nearby. The Te's 3 bonds to O, of 1.86 Å, lengthen by between 0.04 and 0.09 Å. The Te moves 0.23 Å relative to those neighbours. Farther out, two O at 4.97 to 5.39 Å move most, by 0.63 to 0.83 Å.", "From its element at 0 K, whatever else that would form, it costs 1.05 eV less.", "The following capture's numbers are only for information, and aren't settled, since the energy of one of its two charges isn't. At a charge of 0 the defect can capture a hole from the valence-band top, which frees 3.30 eV. The atoms then move, by 8.3 amu^½ Å in mass-weighted distance, and give 0.86 eV to phonons, so the emission peaks at 2.44 eV. Of that relaxation, 0.33 eV is the correction for the cell's size, mostly for the ions' polarisation beyond it. The motion and its forces are only those within the cell. By the forces that set off that motion, the phonons' mean energy is 64 meV, and so the Huang–Rhys factor is 13. That makes the band 0.55 eV wide at half its height in the cold, and 0.60 eV at 300 K. The two states' parabolas cross 1.7 eV up, which is the classical barrier to capture without light. Any error in HSE06's gap passes into these energies.", "At a charge of −1 the defect has more electrons than its kind usually holds. The extra electrons may be trapped on the host's atoms beside it, and no run shows whether they would be lower if trapped far away.", "At a charge of 0 the electron is loosely trapped. In our tests such ones came out up to 1.1 eV deeper than in HSE06, so that charge's energy and levels aren't settled. A charge more negative than 0 would be unusual for this defect, and isn't counted. That charge may be the lowest in mid-gap, so the energy there isn't settled. Whether a charge more negative than 0 is stable isn't known, since that turns on an energy that this method can't give.", "These numbers aren't settled, and are only for information. The charges that came out stable are +1, 0 and −1. With the Fermi level at the valence-band top, the formation energy came out at 2.05 eV at a charge of 0 and 6.44 eV at −1. A localised carrier's energy is from an orbital of the distorted cell without it, and moves with its band edge from r²SCAN to HSE06. Counted from the valence-band top, the runs put the level (+1/0) at 3.30 eV and the level (0/−1) at 4.39 eV. In mid-gap the formation energy came out at 1.13 eV.", "O₂ is taken as no richer than at 1000 K and 1 bar, and all else is at 0 K. With the Fermi level less than 1.25 eV above the valence-band top its energy is below zero, so it would form until it had pushed the Fermi level back.", "Another form of this crystal is 3 meV per atom lower, so this one may be unstable to a distortion that this supercell can't hold."]}, "run_times": {"this_property": ["Our DFT code, r²SCAN single point (12 atoms, 4×4×4 k-mesh): 8 s on 4 vCPUs (AMD EPYC).", "Our DFT code, HSE06 single point with band energies (12 atoms, 3×3×3 k-mesh, bands at 3 k-points): 43 s on 16 vCPUs (AMD EPYC).", "Our DFT code, r²SCAN single point with band energies (12 atoms, 81 k-points, bands at 4 k-points): 9 s on 4 vCPUs (AMD EPYC).", "Our DFT code, r²SCAN DFPT Γ-point phonons, permittivity and Born charges with their ground state (12 atoms, 4×4×4 k-mesh, further k-points of its own for the field's response): 24 s on 16 vCPUs (AMD EPYC).", "pydefect, finite-size charge corrections, 16 runs: 2 to 5 s each on 4 vCPUs, summing to 47 s.", "Our DFT code, r²SCAN single point, 5 runs (1 k-point): from 36 s (73 atoms, charged cell) to 76 s (73 atoms, spin-polarised) on 4 vCPUs (Intel Xeon), summing to 4.2 min.", "Our DFT code, r²SCAN single point with band energies (12 atoms, 81 k-points, bands at 16 k-points): 13 s on 4 vCPUs (Intel Xeon).", "Its runs, timed or not, include those on the perfect crystal, and any on an element, but not those behind its hull of competing phases."]}}